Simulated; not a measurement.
{"step": "Ta(CH3)3Cl2* → Ta(CH3)3Cl* + Cl*", "covered_by": "Ta*, 25 in the cell, or 17.9 a nm²", "face": "Al₃Ta(110)", "about": "Part of a network of reactions for the thermal atomic layer deposition of Al3Ta on itself. The slab was cut from the crystal at rev-vdW-DF2's lattice (a = 3.846, c = 8.550 Å), and is 8.1 Å thick, with its lowest 57% of atoms held and Al outermost. In rev-vdW-DF2 it had the lowest surface energy of 23 endings of 9 low-index faces that aren't polar, each in its smallest cell, at chemical potentials midway between those of the film's equilibria with its two neighbouring solids. In rev-vdW-DF2's tests of this slab with Cl, CO and an adatom, a finer k-mesh than the energies' moved an energy of adsorption by up to 0.01 eV (0.7%), a wider cell (where the site was the same) by 0.01 eV (0.6%), and more held layers by 0.04 eV (2.3%), where the percentages are of those energies' mean size.", "method": "Plane-wave PAW DFT in our DFT code. rev-vdW-DF2 made the structures and vibrations, from starts that learned potentials proposed, and r²SCAN+rVV10, optB88-vdW and RPBE are single points on those structures. optB88-vdW is close kin to rev-vdW-DF2, so their agreement shows little. RPBE has no dispersion, so it binds large fragments too weakly, to the slab and to each other. A star marks what is adsorbed. Energies are electronic, with no zero-point energy unless they say so. PET-MAD ran with D3 dispersion. The slab is Al66Ta18, with its lowest 48 atoms held, in a cell of 1.40 nm² by 30 Å, with a dipole correction. Its k-mesh is 2×2 shifted for structures and 3×3 for energies, which are extrapolated from a Gaussian smearing of 0.2 eV. Each energy had a search for lower electronic states. rev-vdW-DF2's also tested for a magnet, and the other methods have spin only where it found one. In a bond or a structure the slab's atoms are marked (s) and the layer's (l), and z is from the slab's highest atom under the layer alone. Atoms count as bonded within 1.22 times the sum of their covalent radii plus 0.1 Å, and hollows of different stacking aren't told apart. Wavenumbers are with the slab held still, so by the reduced mass the stretch of a bond to one of its atoms is too low, by up to about half where that atom is much the lighter. The layer is held still too, so the stretch of a heavy atom's bond to one of its light atoms can be several times too low. The layer serves as the surface. Its atoms stay near their places in the lowest arrangement found in which all touch the slab, and none of the slab's moves by over about 1.8 Å. Each energy is taken against that layer alone. Whatever the equation names is added to the whole layer. Whether such a layer would form, or last at a process's temperature, isn't tested here. Each reactant and product is at its lowest found, in a cell of its own with the whole layer.", "the_layer_alone_in_rev-vdW-DF2": {"copies_by_their_bonds": {"Ta to 1 Al": 11, "Ta to 4 Al and 1 Ta": 6, "Ta to 5 Al": 6, "Ta to 2 Al": 2}, "contacts_of_bonding_length_between_copies": {"Ta–Ta": 77}, "it_rebuilds_the_face": "It moves atoms of the slab by up to about 1.1 Å."}, "search": "The learned potential PET-MAD began 18 scans and 40 guesses with the bonds half made, and refined the lowest. DFT tried 2 of its lowest paths, and a lower one may exist. Moves between sites are taken to be faster than the step.", "known_errors": ["Against 15 barriers of small molecules on Ru, Rh, Ir and NiAl, derived from measurements (three are those of functionals that match molecular beams, one of them RPBE), the mean absolute error was 0.41 eV (46% of the mean size) in rev-vdW-DF2, 0.50 (55%) in r²SCAN+rVV10, 0.35 (39%) in optB88-vdW and 0.16 (18%) in RPBE. On average rev-vdW-DF2 put the 7 from the gas 0.56 eV (77%) too low, the 5 splittings on the surface 0.29 eV (31%) too low and the 3 recombinations 0.28 eV (22%) too high. In rev-vdW-DF2, 29 differences between them of over 0.2 eV (0.87 on average) were 58% off, and 86% had the right sign. So rev-vdW-DF2 missed our pass mark (0.2 eV and 25%, with differences under 50% off and 85% right in sign). RPBE met it. Trends between faces are barely tested. No measured case had a halogen, a precursor or a large ligand, or was on Mo or a silicide.", "In all 26 whole reactions that were checked against tabulated enthalpies (of metal halides, carbonyls and RuO₄), all four methods put the way from the gaseous precursor to the film too far uphill, by a mean 1.6 to 1.9 eV a molecule (47% to 57% of the mean size). Their spread doesn't show this error, and how it's shared among the steps is unknown.", "That check is of clean faces. Among spectators only two values were checked, water's binding among O on Ru and CO's barrier to burning among O on Rh (with 0.44 of a layer, against the measured 0.5), and the mean absolute error was 0.18 eV (20% of the mean size) in rev-vdW-DF2, 0.33 (37%) in r²SCAN+rVV10, 0.18 (21%) in optB88-vdW and 0.27 (30%) in RPBE. These are too few for a pass.", "A lower arrangement may exist. A fragment that is no step's reactant has seldom had such a start.", "Of 161 random states and tops on covered faces, a search twice as long from another seed found one lower by over 0.1 eV for 29 (18%), by 1.12 eV at most, and only a higher one for 25. It found one for 1 of the 2 that had none.", "In 14 random cases with no spin in the narrower cells, VASP's r²SCAN+rVV10 gave the saddles' heights over their two ends within 0.008 eV of this program's on average (1.0% of their mean size), and 0.04 eV at worst."], "outcome": "The top is a saddle that was converged on DFT's forces, with a negative curvature along its mode. DFT relaxations from its two sides gave the structures before and after it. Those could stop at 0.05 eV/Å, so either may be a shelf and no true minimum.", "top_above_the_reactants_eV": {"covered": {"rev-vdW-DF2": 0.22, "r²SCAN+rVV10": 0.25, "optB88-vdW": 0.2, "RPBE": 0.12, "range": "0.13 eV, 66% of their mean size (0.05 eV without RPBE)"}, "clean": {"rev-vdW-DF2": 0.26, "r²SCAN+rVV10": 0.36, "optB88-vdW": 0.23, "RPBE": 0.6}}, "top_above_the_free_molecule_eV": {"covered": {"rev-vdW-DF2": -5.29, "r²SCAN+rVV10": -6.05, "optB88-vdW": -5.14, "RPBE": -3.37, "range": "2.68 eV, 54% of their mean size (0.91 eV without RPBE)", "signs": "agree"}, "clean": {"rev-vdW-DF2": -0.31, "r²SCAN+rVV10": -0.21, "optB88-vdW": -0.43, "RPBE": 0.79}}, "rise_of_the_top_from_the_clean_face_eV": {"rev-vdW-DF2": -4.98, "r²SCAN+rVV10": -5.84, "optB88-vdW": -4.71, "RPBE": -4.16, "range": "1.68 eV, 34% of their mean size (1.13 eV without RPBE)", "signs": "agree"}, "rates": {"about": "By transition-state theory, at kT/h over the highest in free energy of the top and the two sides, with no tunnelling, diffusion or count of equivalent paths. Where two fragments meet, a constant is per site, and is to be multiplied by both coverages. The adsorbate's atoms vibrate harmonically on a rigid slab, with imaginary modes and those under 50 cm⁻¹ raised to that, which understates the entropy of what is loosely bound. They leave out the layer's own vibrations and the entropy of its arrangements. The products apart have no energy here, so no rise to them is counted.", "°C": [200, 300, 400], "forward": {"rev-vdW-DF2_zero_point_change_to_the_top_eV": 0.03, "rev-vdW-DF2_prefactor_over_the_top_at_300_°C_per_s": "3.1e+12", "log10_rate_constant_per_s": {"rev-vdW-DF2": [9.8, 10.3, 10.6], "r²SCAN+rVV10": [9.5, 10.0, 10.4], "optB88-vdW": [10.0, 10.4, 10.8], "RPBE": [10.9, 11.2, 11.4], "range": [1.4, 1.2, 1.0], "range_without_RPBE": [0.5, 0.4, 0.4]}}, "from_the_gas": {"about": "Of an ideal gas that is trapped at every collision, and then either leaves or takes this step, on 15 sites a nm².", "collisions_per_site_and_s_at_10_Pa": [4700.0, 4300.0, 3900.0], "log10_chance_per_collision": {"rev-vdW-DF2": [0.0, 0.0, 0.0], "r²SCAN+rVV10": [0.0, 0.0, 0.0], "optB88-vdW": [0.0, 0.0, 0.0], "RPBE": [0.0, 0.0, 0.0], "range": [0.0, 0.0, 0.0], "range_without_RPBE": [0.0, 0.0, 0.0]}}}, "in_rev-vdW-DF2": {"apart": {"Ta(CH3)3Cl2*": "Ta to 5 Ta; C to 2 Ta; H to 1 Ta (×2); C to 1 Ta; Cl to 2 Ta (×2)"}, "along_the_path": {"before": {"eV_against_the_top_on_the_structures_mesh": -0.05, "parting_Ta1–Cl15_Å": 2.74, "bonded": "Ta to 6 Ta; C to 1 Ta; H to 1 Ta (×2); C to 2 Ta; Cl to 2 Ta (×2)"}, "top": {"eV_against_the_top_on_the_structures_mesh": 0.0, "parting_Ta1–Cl15_Å": 3.19, "bonded": "Ta to 6 Ta; C to 1 Ta; H to 1 Ta (×2); C to 2 Ta; Cl to 2 Ta (×2)"}, "after": {"eV_against_the_top_on_the_structures_mesh": -0.09, "parting_Ta1–Cl15_Å": 3.71, "bonded": "Ta to 6 Ta; C to 1 Ta; H to 1 Ta (×2); C to 2 Ta; Cl to 2 Ta (×2)"}}, "at_the_top": {"bonds_to_the_slab_Å": {"Ta1–Ta(l)": [2.78, 2.83, 2.93, 3.36, 3.44, 3.44], "C6–Ta(l)": [2.3], "H8–Ta(l)": [2.14], "C10–Ta(l)": [2.38, 2.41], "H11–Ta(l)": [2.15], "Cl14–Ta(l)": [2.55, 2.56], "Cl15–Ta(l)": [2.42, 2.72]}, "own_bonds_Å": {"Ta1–C2": 2.25, "Ta1–C6": 2.42, "Ta1–C10": 2.44, "Ta1–H12": 2.2, "Ta1–Cl14": 2.68}, "bader_charge_e": -1.65, "bader_charges_e": {"Ta1": 1.27, "C2": -0.41, "C6": -0.51, "C10": -0.63, "Cl14": -0.69, "Cl15": -0.65}, "work_function_eV": {"the_layer_alone": 4.11, "with_it": 4.18}, "wavenumbers_cm-1": "18i 54 83 93 110 118 126 158 169 177 193 250 269 277 294 308 318 382 419 440 444 472 600 605 640 688 707 1179 1239 1263 1308 1321 1371 1396 1401 1420 2548 2628 2818 2903 2932 2965 2969 2975 3027", "structure_Å": "Ta1 0.00 0.00 3.63; C2 0.71 0.00 5.77; H3 0.44 0.87 6.40; H4 0.35 -0.90 6.30; H5 1.81 -0.05 5.77; C6 -2.00 -0.54 4.87; H7 -1.81 -1.45 5.45; H8 -3.11 -0.57 4.64; H9 -1.96 0.31 5.57; C10 -0.90 2.24 3.96; H11 -2.00 2.51 4.08; H12 -0.70 1.66 4.89; H13 -0.38 3.20 4.16; Cl14 1.43 -2.24 3.94; Cl15 2.23 2.23 4.10; Ta(l) -2.44 -1.07 2.67; Ta(l) 0.50 2.20 2.01; Ta(l) -2.23 2.04 2.00; Ta(l) -0.09 -2.35 1.88; Ta(l) -1.01 0.04 0.43; Ta(l) 1.70 -0.13 0.64; Ta(l) 2.98 -2.30 1.92; Ta(l) 3.24 2.01 1.91"}}, "notes": ["Ta(CH3)3Cl2* is bound differently on the clean face (Cl to 1 Al), so the two faces' values are of unlike states."], "doubts": ["Some of these results are doubtful; see the notes after them."], "notes_on_the_results": {"doubts": ["On PET-MAD 78 of 112 starts of Ta(CH3)3Cl2* broke up, so it may split as it lands. Its state is only the lowest that stayed whole."]}, "run_times": ["a search for a fragment's layers with the learned potential PET-MAD (114 atoms): 4,065 s on 16 vCPUs (AMD EPYC).", "anneals by molecular dynamics, and relaxations with a learned potential, and not DFT (109 atoms): 120 s on one shared H100.", "relaxations with a learned potential, and not DFT (109 atoms): 1 s on one shared H100.", "rev-vdW-DF2 relaxation of a slab in our DFT code, 2 runs (109 atoms): 193 to 478 s each on 16 vCPUs (AMD EPYC, Intel Xeon).", "rev-vdW-DF2 single point on a slab in our DFT code, with a search for lower electronic states, 3 runs (109 atoms): 85 to 1,186 s each on 16 vCPUs (AMD EPYC, Intel Xeon).", "a search for a fragment's poses with the learned potential PET-MAD (124 atoms): 2,154 s on 16 vCPUs (Intel Xeon).", "a search for a step's saddles with the learned potential PET-MAD (124 atoms): 1,620 s on 16 vCPUs (Intel Xeon).", "rev-vdW-DF2 search for a saddle and its ends in our DFT code, with the learned potential PET-MAD choosing the steps (124 atoms): 4,790 s on 16 vCPUs (Intel Xeon).", "r²SCAN+rVV10 single point on a slab in our DFT code, with a search for lower electronic states, 2 runs (109 to 124 atoms): 296 to 678 s each on 16 vCPUs (AMD EPYC, Intel Xeon).", "optB88-vdW single point on a slab in our DFT code, with a search for lower electronic states, 2 runs (109 to 124 atoms): 175 to 247 s each on 16 vCPUs (AMD EPYC, Intel Xeon).", "RPBE single point on a slab in our DFT code, with a search for lower electronic states, 2 runs (109 to 124 atoms): 114 to 192 s each on 16 vCPUs (AMD EPYC, Intel Xeon).", "a run of our DFT code that needed more memory (124 atoms): 572 s on 16 vCPUs (Intel Xeon).", "rev-vdW-DF2 single point on a slab in our DFT code, with a search for lower electronic states (124 atoms): 506 s on 32 vCPUs (AMD EPYC).", "rev-vdW-DF2 force constants of an adsorbate by finite differences in our DFT code, 3 runs (124 atoms): 1,706 to 4,074 s each on 16 vCPUs (Intel Xeon)."]}